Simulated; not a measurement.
{"series": "the step H in the N vacancy → the vacancy + H on a nearby anion, in a cell of charge +2, at the N vacancy of amorphous Si₃N₄ in a stack of Si₃N₄ on the polar faces of GaN, by its depth at interface 2, the N face, (000-1), of GaN under Si₃N₄", "what_changes": "its depth, and with it the local bonds and strain, which differ from site to site", "about": "These values are gathered from the members' own records, and the series may have further members that aren't given here. A pair of members is compared in the methods that have both. The methods disagree on it if two put it in opposite orders, each by more than any stated margin, and it's otherwise too close to tell if one is within that margin. Signs are counted likewise. A percentage is null where the mean size is within the margin. Agreement between methods doesn't show that they're right.", "quantities": [{"quantity": "the barrier from the start, in eV", "methods_and_checks": ["Plane-wave PAW DFT, with waves that fade out about a cutoff of 510 eV and end at 561, the one k-point (¼, ¼, ¼) and 0.01 eV of Gaussian smearing. A learned potential proposed each route, and r²SCAN and HSE06 each relaxed its ends and its elastic band, unless a member's note says otherwise. The other hybrids are single points on HSE06's path, and the other functionals on r²SCAN's. Each member has its own lowest route, so the partner atoms can differ, as well as what the series changes. A route has a start and an end. Each is this route's own local minimum, with the reactants or the products side by side, and their lowest form can lie well under it. Against 10 measured activation energies of H₂'s reaction with dangling bonds and of the H's loss, with zero-point terms, HSE06 was 0.35 eV off on average (16% of their size). That missed our marks, but beat predicting no change between like cases. The others' mean misses were: HISS 0.36 eV (17%), r²SCAN 0.39 eV (18%). At the Si and Ge of a channel, its barriers counted from H₂ in the gas were on average 0.33 eV too low (21%), and its energies to free an H atom 0.48 eV too high (18%). Some of the measured barriers count from H₂ dissolved in the oxide, which could move that first error by 0.1 eV (6%) either way. Those are all in Si, SiGe, SiC or SiO₂, and no other material's, passivant's or step's energy was checked."], "members": [{"member": "at a depth of 1.4 Å (N274, which was bonded to three Si)", "HSE06": 1.08, "HISS": 1.38, "r²SCAN": 1.03}, {"member": "at a depth of 1.8 Å (N248, which was bonded to three Si)", "note": "The two paths differ in whether Si219–N246 changes, so some of the functionals' spread may come from that.", "HSE06": 3.11, "HISS": 3.28, "r²SCAN": 3.05}, {"member": "at a depth of 5.3 Å (N245, which was bonded to three Si)"}]}, {"quantity": "the reverse barrier, in eV", "methods_and_checks": ["Plane-wave PAW DFT, with waves that fade out about a cutoff of 510 eV and end at 561, the one k-point (¼, ¼, ¼) and 0.01 eV of Gaussian smearing. A learned potential proposed each route, and r²SCAN and HSE06 each relaxed its ends and its elastic band, unless a member's note says otherwise. The other hybrids are single points on HSE06's path, and the other functionals on r²SCAN's. Each member has its own lowest route, so the partner atoms can differ, as well as what the series changes. A route has a start and an end. Each is this route's own local minimum, with the reactants or the products side by side, and their lowest form can lie well under it. Against 10 measured activation energies of H₂'s reaction with dangling bonds and of the H's loss, with zero-point terms, HSE06 was 0.35 eV off on average (16% of their size). That missed our marks, but beat predicting no change between like cases. The others' mean misses were: HISS 0.36 eV (17%), r²SCAN 0.39 eV (18%). At the Si and Ge of a channel, its barriers counted from H₂ in the gas were on average 0.33 eV too low (21%), and its energies to free an H atom 0.48 eV too high (18%). Some of the measured barriers count from H₂ dissolved in the oxide, which could move that first error by 0.1 eV (6%) either way. Those are all in Si, SiGe, SiC or SiO₂, and no other material's, passivant's or step's energy was checked."], "members": [{"member": "at a depth of 1.4 Å (N274, which was bonded to three Si)", "HSE06": 2.59, "HISS": 2.88, "r²SCAN": 2.4}, {"member": "at a depth of 1.8 Å (N248, which was bonded to three Si)", "note": "The two paths differ in whether Si219–N246 changes, so some of the functionals' spread may come from that.", "HSE06": 1.34, "HISS": 1.41, "r²SCAN": 1.2}, {"member": "at a depth of 5.3 Å (N245, which was bonded to three Si)", "HSE06": 1.99, "HISS": 2.17, "r²SCAN": 1.87}], "agreement": {"margin": 0.05, "all methods": {"on_each_member's_sign": {"agree": 3, "disagree": 0}, "on_each_pair's_order": {"agree": 3, "disagree": 0}}, "HISS against HSE06": {"on_each_member's_sign": {"agree": 3, "disagree": 0}, "on_each_pair's_order": {"agree": 3, "disagree": 0}, "mean_difference": 0.18, "mean_absolute_difference_as_percent_of_the_mean_size": 9.1, "mean_absolute_difference_in_changes_between_members_as_percent_of_their_mean_size": 17.6}, "r²SCAN against HSE06": {"on_each_member's_sign": {"agree": 3, "disagree": 0}, "on_each_pair's_order": {"agree": 3, "disagree": 0}, "mean_difference": -0.15, "mean_absolute_difference_as_percent_of_the_mean_size": 7.6, "mean_absolute_difference_in_changes_between_members_as_percent_of_their_mean_size": 5.6}}}, {"quantity": "the reaction energy, in eV", "methods_and_checks": ["Plane-wave PAW DFT, with waves that fade out about a cutoff of 510 eV and end at 561, the one k-point (¼, ¼, ¼) and 0.01 eV of Gaussian smearing. A learned potential proposed each route, and r²SCAN and HSE06 each relaxed its ends and its elastic band, unless a member's note says otherwise. The other hybrids are single points on HSE06's path, and the other functionals on r²SCAN's. Each member has its own lowest route, so the partner atoms can differ, as well as what the series changes. A route has a start and an end. Each is this route's own local minimum, with the reactants or the products side by side, and their lowest form can lie well under it. Against 10 measured activation energies of H₂'s reaction with dangling bonds and of the H's loss, with zero-point terms, HSE06 was 0.35 eV off on average (16% of their size). That missed our marks, but beat predicting no change between like cases. The others' mean misses were: HISS 0.36 eV (17%), r²SCAN 0.39 eV (18%). At the Si and Ge of a channel, its barriers counted from H₂ in the gas were on average 0.33 eV too low (21%), and its energies to free an H atom 0.48 eV too high (18%). Some of the measured barriers count from H₂ dissolved in the oxide, which could move that first error by 0.1 eV (6%) either way. Those are all in Si, SiGe, SiC or SiO₂, and no other material's, passivant's or step's energy was checked."], "members": [{"member": "at a depth of 1.4 Å (N274, which was bonded to three Si)", "HSE06": -1.52, "HISS": -1.5, "r²SCAN": -1.38}, {"member": "at a depth of 1.8 Å (N248, which was bonded to three Si)", "note": "The two paths differ in whether Si219–N246 changes, so some of the functionals' spread may come from that.", "HSE06": 1.77, "HISS": 1.87, "r²SCAN": 1.85}, {"member": "at a depth of 5.3 Å (N245, which was bonded to three Si)", "HSE06": 0.37, "HISS": 0.46, "r²SCAN": 0.48}], "agreement": {"margin": 0.05, "all methods": {"on_each_member's_sign": {"agree": 3, "disagree": 0}, "on_each_pair's_order": {"agree": 3, "disagree": 0}}, "HISS against HSE06": {"on_each_member's_sign": {"agree": 3, "disagree": 0}, "on_each_pair's_order": {"agree": 3, "disagree": 0}, "mean_difference": 0.07, "mean_absolute_difference_as_percent_of_the_mean_size": 5.7, "mean_absolute_difference_in_changes_between_members_as_percent_of_their_mean_size": 2.4}, "r²SCAN against HSE06": {"on_each_member's_sign": {"agree": 3, "disagree": 0}, "on_each_pair's_order": {"agree": 3, "disagree": 0}, "mean_difference": 0.11, "mean_absolute_difference_as_percent_of_the_mean_size": 9.0, "mean_absolute_difference_in_changes_between_members_as_percent_of_their_mean_size": 1.8}}}]}